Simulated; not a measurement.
{"formula": "K2Ca6Si4O15", "space_group": "P2/c", "property": "point defect", "of": {"defect": "K on Ca's site", "site": ["Ca", "2e", 0, 0.7034, 0.25]}, "method": {"name": "DD-RSH-CAM supercell at one k-point, with the atoms held where r²SCAN left them after a search in PBEsol, and corrected for its size", "program": "VASP 6.6.1, with our DFT code for the band gap and the permittivities, and pydefect 0.10.1 for the correction"}, "notes": ["Only the nearest neighbours are listed, so longer bonds may be left out.", "In our tests on nine oxides of Zn, Cd or main-group metals, DD-RSH-CAM's gap was always wider than the measured one, by 0.7 eV on average. So this gap may be too wide, and levels may lie nearer one edge or both than is given.", "The remaining notes are on the crystal's structure and ground state.", "The gap in r²SCAN is typically 20 to 30% too narrow, by our tests."], "caution": "Some of these results are doubtful; see the notes after them.", "values": {"host_band_gap_eV": 8.76, "stable_charges": [0, -1], "further_charges_may_be_stable": true, "transition_levels": [{"charges": "0/-1", "above_valence_band_eV": 2.3, "below_conduction_band_eV": 6.46}]}, "structure": {"cell": {"a": 7.381, "b": 5.544, "c": 17.156, "beta": 90.33}, "sites": [["K", "4g", 0.0265, 0.2474, 0.417], ["Ca", "2e", 0, 0.7034, 0.25], ["Ca", "2f", 0.5, 0.6505, 0.25], ["Ca", "4g", 0.2455, 0.261, 0.5909], ["Ca", "4g", 0.4898, 0.2342, 0.4194], ["Si", "4g", 0.2241, 0.2114, 0.2369], ["Si", "4g", 0.2673, 0.2492, 0.9341], ["O", "2e", 0, 0.2574, 0.25], ["O", "4g", 0.0726, 0.252, 0.8876], ["O", "4g", 0.2464, 0.072, 0.7156], ["O", "4g", 0.2751, 0.0256, 0.9979], ["O", "4g", 0.2732, 0.3903, 0.1646], ["O", "4g", 0.2935, 0.4937, 0.9867], ["O", "4g", 0.3224, 0.3141, 0.3129], ["O", "4g", 0.4473, 0.2075, 0.8806]], "relaxed_in": "r²SCAN", "starting_structure": "a calculated one from the Open Quantum Materials Database"}, "ground_state": {"method": "r²SCAN", "program": "our DFT code", "energy_above_hull_meV_per_atom": 0, "magnetic_order": "none"}, "notes_on_the_results": {"notes": ["Charges from +1 to −1 were calculated, in a supercell of 108 atoms whose images lie 9.2 Å apart. There, at one mean-value k-point, away from Γ, VASP relaxed ten defect structures with PBEsol, and then, with r²SCAN, the best at each charge that the defect held. A relaxation stops, often at its first step in the second functional, once it is predicted to gain under 4 meV more in the first or 8 meV in the second, and that gain is counted. One that runs out of steps may have up to 50 meV left. The size correction (after Kumagai and Oba) uses a static permittivity of 8.8 to 10.5 by axis. Of three sites it is on the one that is lowest at a charge of −1, by 0.58 and 1.04 eV in PBEsol. Its other charges were started only there, and on another site its levels may differ. Of the four sites that Ca has, only three were calculated.", "VASP then ran DD-RSH-CAM on two of the defect's structures and on the perfect cell, with the atoms held. Those are the states that were stable in r²SCAN or might become so, and the hybrid hasn't tested any other charge. The valence-band top is the perfect cell's highest level, moved by r²SCAN's step from its k-point to the true top, and the gap of 8.8 eV is DD-RSH-CAM's by our DFT code. DD-RSH-CAM's share of exact exchange falls from 100% at short range to 34% at long range, which is the inverse of the crystal's electronic permittivity, and is half way between at 0.3 Å.", "As the Fermi level rises through the gap, the defect's charge goes from 0 to −1. (0/−1) lies 2.30 eV above the valence-band top and 6.46 eV below the conduction-band bottom. No positive state was found to be stable in the gap (but no starting structure put a second hole into the first one's distortion).", "Counting from the valence-band top, the study from r²SCAN's energies, in HSE06's gap of 6.7 eV, has (0/−1) at 1.40 eV. That puts (0/−1) 5.26 eV below HSE06's conduction-band bottom. That study's energy at a charge of 0 isn't plain r²SCAN's, whose self-interaction tends to spread a carrier. The trapped hole's energy is taken from its orbital, as calculated in the same structure without that carrier.", "At a charge of −1, it has 8 O at 2.57 to 3.12 Å, where Ca had 8 O at 2.28 to 3.07 Å. At a charge of 0, with one unpaired electron and 76% of the atoms' spin on one O, it has 8 O at 2.58 to 3.10 Å, where Ca had 8 O at 2.28 to 3.07 Å.", "At a charge of 0, DD-RSH-CAM leaves a force of 1.6 eV/Å, net of any in the perfect cell, on an atom, so that state might gain up to some tenths of an eV by relaxing. With self-interaction taken out, the study in r²SCAN traps a hole 1.40 eV from the valence-band top, at a charge of 0. Methods can differ by half an eV or more on such a carrier, even on one structure."], "on_the_method": {"known_error": "This sort of defect wasn't checked systematically, but donors' levels deeper than 0.1 eV were 0.4 eV from measured ones on average, and anion vacancies' 0.2 eV."}}, "run_times": {"this_property": ["Our DFT code, r²SCAN DFPT permittivity and Born charges with their ground state (54 atoms, 12 k-points, further k-points of its own for the field's response): 1.7 min on 16 vCPUs (Intel Xeon).", "Our DFT code, RPA@r²SCAN dielectric matrix at one q-point with its ground state (54 atoms, 2 k-points, 2,929 empty bands, 100 eV screening cutoff): 7.8 min on 16 vCPUs (Intel Xeon).", "Our DFT code, DD-RSH-CAM single point (54 atoms, 8 k-points): 7.1 min on 16 vCPUs (Intel Xeon).", "Our DFT code, DD-RSH-CAM's screened stand-in single point with band energies (54 atoms, 8 k-points, bands at 3 k-points): 11 min on 16 vCPUs (Intel Xeon).", "Our DFT code, r²SCAN single point (54 atoms, 12 k-points): 25 s on 4 vCPUs (AMD EPYC).", "Our DFT code, HSE06 single point with band energies (54 atoms, 8 k-points, bands at 3 k-points): 7.2 min on 16 vCPUs (AMD EPYC).", "Our DFT code, r²SCAN single point with band energies (54 atoms, 24 k-points, bands at 4 k-points): 17 s on 16 vCPUs (AMD EPYC).", "Our DFT code, r²SCAN DFPT Γ-point phonons, permittivity and Born charges with their ground state (54 atoms, 12 k-points, further k-points of its own for the field's response): 3.1 min on 16 vCPUs (AMD EPYC).", "pydefect, finite-size charge corrections, 19 runs: 2 to 8 s each on 4 vCPUs, summing to 76 s.", "Its runs, timed or not, include those on the perfect crystal, and the semilocal search for the defect's structures."]}}